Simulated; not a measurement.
{"formula": "La2Zr2O7", "space_group": "Fd-3m", "property": "point defect", "of": {"defect": "La on Zr's site"}, "method": {"name": "r²SCAN supercell at one k-point, searched from several starting structures in PBEsol, corrected for its size, and set against HSE06's band edges", "program": "VASP 6.6.1, with our DFT code for the band edges and the permittivity, and pydefect 0.10.1 for the correction", "known_error": "This sort of defect wasn't checked systematically, but donors' levels deeper than 0.1 eV were 0.4 eV from measured ones on average, and anion vacancies' 0.6 eV, and localised holes were up to 0.8 eV too deep; formation energies were 0.5 eV off for Schottky and Frenkel pairs, nearly all in halides, and a like calculation of neutral oxygen vacancies was 0.8 eV off."}, "notes": ["Where La has a partly filled d or f shell, its levels are less sure, since r²SCAN misplaces such a shell.", "The remaining notes are on the crystal's structure and ground state.", "The gap in r²SCAN is typically 20 to 30% too narrow, by our tests."], "caution": "Some of these results are doubtful; see the notes after them.", "structure": {"origin_choice": 2, "cell": {"a": 10.814}, "sites": [["La", "16c", 0, 0, 0], ["Zr", "16d", 0.5, 0.5, 0.5], ["O", "8a", 0.125, 0.125, 0.125], ["O", "48f", 0.4184, 0.125, 0.125]], "relaxed_in": "r²SCAN", "starting_structure": "a measured one from the Crystallography Open Database"}, "values": {"host_band_gap_eV": 5.6, "stable_charges": null, "transition_levels": [{"charges": "+2/+1", "above_valence_band_eV": null, "below_conduction_band_eV": null}, {"charges": "+1/0", "above_valence_band_eV": null, "below_conduction_band_eV": null}, {"charges": "0/-1", "above_valence_band_eV": 1.02, "below_conduction_band_eV": 4.58, "kind": "hole localised at the defect"}, {"charges": "-1/-2", "above_valence_band_eV": 4.78, "below_conduction_band_eV": 0.83}], "formation_energy_with_fermi_level_at_valence_band_top_eV": {"+2": 0.16, "+1": null, "0": 2.02, "-1": 3.04, "-2": 7.82}, "formation_energy_with_fermi_level_in_mid_gap_eV": 0.24, "growth_for_these_energies": {"favours_the_defect": "most", "chemical_potentials_from_elements_at_0_K_eV": {"La": -7.56, "Zr": -9.5}, "in_equilibrium_with": ["O₂ gas at 1000 K and 1 bar", "solid La₂O₃ from the Materials Project"]}, "opposite_growth": {"chemical_potentials_from_elements_at_0_K_eV": {"La": -1.55, "Zr": -0.4}, "in_equilibrium_with": ["solid ZrO₂ from the Materials Project", "solid ZrO (structure by analogy)"], "adds_to_formation_energy_eV": 3.1}, "unpaired_electrons": {"+2": 1, "+1": 0, "0": 1, "-1": 0, "-2": 1}, "capture_of_a_carrier": {"charge_before": 0, "captures": "electron", "zero_phonon_line_eV": 4.58, "relaxation_energy_eV": 1.24, "mean_phonon_energy_meV": 54, "huang_rhys_factor": 23.0, "classical_barrier_to_nonradiative_capture_eV": 2.25, "emission_peak_if_radiative_eV": 3.34, "emission_width_at_300_K_eV": 0.69}}, "ground_state": {"method": "r²SCAN", "program": "our DFT code", "energy_above_hull_meV_per_atom": 0, "magnetic_order": "none"}, "notes_on_the_results": {"notes": ["Charges from +3 to −2 were calculated, in a supercell of 88 atoms whose images lie 10.8 Å apart. There, at one mean-value k-point, away from Γ, VASP relaxed 17 defect structures with PBEsol, and then, with r²SCAN, the best at each charge that the defect held. A relaxation stops, often at its first step in the second functional, once it is predicted to gain under 4 meV more in the first or 8 meV in the second, and that gain is counted. One that runs out of steps may have up to 50 meV left. The size correction (after Kumagai and Oba) uses a static permittivity of 30.", "Aligned by the mean electrostatic potential, HSE06's valence-band top lies 0.73 eV below r²SCAN's, and its conduction-band bottom 0.32 eV above r²SCAN's, whose gap is 4.55 eV with the supercell's settings. Unless it is said below, a deep level stays put while those edges move, so its depth changes by that edge's shift.", "The charges' crossing (+2/−1) lies 0.96 eV above the valence-band top. At the level (0/−1) the hole is localised on a pair of O that were 2.70 Å apart. Its energy is taken from the orbital that it empties, in the distorted cell with that orbital filled, since r²SCAN would spread it out, and moves with the valence-band top from r²SCAN to HSE06.", "At a charge of −1, it has 6 O at 2.35 Å, where Zr had 6 O at 2.11 Å. At a charge of −2, with one unpaired electron and 72% of the atoms' spin on three Zr and one La, it has 6 O at 2.35 to 2.38 Å, where Zr had 6 O at 2.11 Å. At a charge of +2, with one unpaired electron and 84% of the atoms' spin on three O, it has 7 O at 2.27 to 2.54 Å, where Zr had 6 O at 2.11 Å, and lies 0.4 Å off the site, and one O atom has moved 1.9 Å off its site. At a charge of 0 the defect has the localised hole. It is shared by two O, which close from 2.70 to 2.39 Å and hold 46% and 33% of its orbital.", "At a charge of +1 it or the atoms near it can rearrange, but the best such structure that was found misses being stable by 0.53 eV where it comes nearest: it has 6 O at 2.25 to 2.38 Å, where Zr had 6 O at 2.11 Å, and lies 0.3 Å off the site, and 2 O atoms have moved 0.7 to 0.8 Å off their sites.", "At a charge of 0 the defect can capture an electron from the conduction-band bottom, which frees 4.58 eV. The atoms then move, by 3.3 amu^½ Å in mass-weighted distance, and give 1.24 eV to phonons, so the emission peaks at 3.34 eV. Of that relaxation, 0.32 eV is the correction for the cell's size, mostly for the ions' polarisation beyond it. The motion and its forces are only those within the cell. By the forces that set off that motion, the phonons' mean energy is 54 meV, and so the Huang–Rhys factor is 23. That makes the band 0.61 eV wide at half its height in the cold, and 0.69 eV at 300 K. The two states' parabolas cross 2.3 eV up, which is the classical barrier to capture without light. Any error in HSE06's gap passes into these energies. Stiff modes rule the phonons' mean energy, so the Huang–Rhys factor is a lower bound. The electron is taken from its band's edge, though by this method it first traps itself in this crystal, by perhaps 0.85 eV, which would lower the zero-phonon line by as much. In our tests in GaN, this method's emission peaks were 0.15 to 0.9 eV too low.", "These further numbers aren't settled. A state at a charge of +3 isn't counted, since this method can't put a further, loosely held hole on the same footing as the trapped first one. If it is counted, then by r²SCAN's own states, at +3, +2, +1, 0, −1 and −2, without the trapped one, (+3/+2) lies 0.60 eV above the valence-band top.", "The closed shell at a charge of +1 came out unstable beside a stable open one, from whose structure it wasn't started. So a lower form or spin of it may have been missed, and its energy and levels aren't settled. By this method a hole also traps itself in the perfect crystal, by 0.59 eV, so no more than the rest of its depth binds it to the defect.", "These numbers aren't settled, and are only for information. The charges that came out stable are +2, 0, −1 and −2. With the Fermi level at the valence-band top, the formation energy came out at 1.61 eV at a charge of +1. Counted from the valence-band top, the runs put the level (+2/0) at 0.93 eV.", "O₂ is taken as no richer than at 1000 K and 1 bar, and all else is at 0 K. With the Fermi level less than 2.56 eV below the conduction-band bottom its energy is below zero, so it would form until it had pushed the Fermi level back.", "By this method, the last electron at a charge of −2 is bound hardly more deeply, if at all, than one that traps itself in the perfect crystal, which gains perhaps 0.85 eV with its self-interaction avoided. So it may belong or pass to the host, and that charge may not be stable. Only the nearest neighbours are listed, so longer bonds may be left out. HSE06 often makes so wide a gap too narrow, by a few tenths of an eV or, in the widest, by over 2 eV, so levels may lie further from one edge or both than is given, and one just inside the true gap may be missed. The edges' error also passes into the formation energies of charged states, and of those with a shallow or localised carrier.", "The remaining notes are on the crystal's structure and ground state.", "Learned potentials relaxed some other structures of this formula and put them higher, and DFT didn't calculate them, so one may still be lower."]}, "run_times": {"this_property": ["Our DFT code, r²SCAN single point (22 atoms, 3×3×3 k-mesh): 5 s on 4 vCPUs (AMD EPYC).", "Our DFT code, HSE06 single point (22 atoms, 16 k-points): 23 s on 16 vCPUs (AMD EPYC).", "Our DFT code, r²SCAN single point with band energies (22 atoms, 4×4×4 k-mesh, bands at 4 k-points): 12 s on 4 vCPUs (AMD EPYC).", "Our DFT code, r²SCAN DFPT Γ-point phonons, permittivity and Born charges with their ground state (22 atoms, 3×3×3 k-mesh, further k-points of its own for the field's response): 35 s on 16 vCPUs (AMD EPYC).", "pydefect, finite-size charge corrections, 26 runs: 2 to 5 s each on 4 vCPUs, summing to 72 s.", "Its runs, timed or not, include those on the perfect crystal, and any on an element, but not those behind its hull of competing phases."]}}